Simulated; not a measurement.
{"formula": "LaBiO3", "space_group": "Pnma", "property": "refractive index and optical absorption", "method": {"name": "r²SCAN by independent particles, moved to HSE06's gap, without excitons, local fields, phonons or spin–orbit coupling", "program": "dft", "known_error": "In our tests on 54 crystals with direct gaps over 1.2 eV, it missed the refractive index measured below the gap by 3% on average, while Abbe numbers were about a quarter too high, and absorption near the edge was often only half the measured."}, "notes": ["If p, d or f levels of Bi form a band edge, spin–orbit coupling mixes them, which can brighten a weak or forbidden transition, though not one that parity forbids, and can shrink the spread between polarisations. r²SCAN misplaces the f levels of La, so the transitions from or to them are unreliable.", "The onsets share the error of HSE06's gap. In our tests on 56 compounds of Tl, Pb or Bi, HSE06 without spin–orbit coupling missed the measured gap by 0.5 eV on average, and was usually too wide.", "The remaining notes are on the crystal's structure and ground state.", "With spin–orbit coupling a gap in r²SCAN is usually too narrow, so it needn't be nearer the real one than the gap without."], "caution": "Some of these results are doubtful; see the notes after them.", "values": {"refractive_index_at_long_wavelengths": 2.19, "electronic_permittivity": 4.78, "refractive_index_at_589_nm": 2.26, "refractive_index_at_589_nm_by_polarisation": {"along a": 2.22, "along b": 2.25, "along c": 2.3}, "birefringence_at_long_wavelengths": 0.07, "birefringence_at_589_nm": 0.078, "abbe_number": 22, "onset_of_direct_absorption_at_1_per_μm_eV": 4.28, "onset_above_band_gap_eV": 0.43, "onset_of_direct_absorption_at_10_per_μm_eV": 4.46, "direct_absorption_at_589_nm_per_μm": 0, "efficiency_of_an_ideal_solar_cell_0.5_μm_thick_by_direct_absorption_percent": 0.0}, "structure": {"cell": {"a": 6.55, "b": 8.756, "c": 6}, "sites": [["La", "4a", 0, 0, 0], ["Bi", "4c", 0.0225, 0.25, 0.4868], ["O", "4c", 0.4345, 0.25, 0.6736], ["O", "8d", 0.1728, 0.5764, 0.6508]], "relaxed_in": "r²SCAN", "starting_structure": "a calculated one from the Alexandria database"}, "ground_state": {"method": "r²SCAN", "program": "dft", "energy_above_hull_meV_per_atom": 79, "magnetic_order": "none"}, "notes_on_the_results": {"notes": ["Every transition is moved up by 0.58 eV, which makes the least direct gap 3.86 eV, as in HSE06. That is also its band gap.", "The transition across r²SCAN's least direct gap, at Γ, is forbidden or nearly so: its Kane energy 2|p|²/m is under 0.01 eV. The first transition at that point whose mean Kane energy is 1 eV or more lies 1.28 eV higher.", "Direct absorption that is under 1 per μm, but can still matter in a thick piece, begins at the least direct gap of 3.86 eV.", "Some polarisation reaches 1 per μm at 4.21 eV, and at 4.31 eV all of them do, a spread of 0.10 eV. By axis, it is first reached at 4.21 eV along a, 4.31 eV along b and 4.28 eV along c.", "Up to 11 eV, the mean ε₂, smoothed, has a peak of 7.3 at 7.7 eV.", "Spin–orbit coupling, which is left out, narrows the least direct gap by 0.28 eV, and may move the onsets by as much.", "The remaining notes are on the crystal's structure and ground state.", "Without spin–orbit coupling, a wide gap in r²SCAN of an oxide of Bi is typically within about 10% of the measured edge of absorption."]}, "run_times": {"this_property": ["HSE06 single point with band energies (20 atoms, 3×3×3 k-mesh, bands at 7 k-points): 47 s on 16 vCPUs (AMD EPYC).", "r²SCAN single point with independent-particle optics, 2 runs (20 atoms, 72 k-points): 26 s (1 k-point for the optics, 83 empty bands) and 9.0 min (118 empty bands) on 4 vCPUs (AMD EPYC).", "Together these used 50 vCPU-minutes."]}}